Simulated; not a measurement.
{"formula": "Y6Pd5Au", "space_group": "Immm", "property": "optical response and colour of a metal", "method": {"name": "r²SCAN", "program": "dft", "known_error": "In our tests on 21 metals, its reflectance near 633 nm missed the measured one by 4 percentage points in the median, but by 19 to 28 in copper, TiN and AuAl₂, and in an earlier test by 38 in VN."}, "notes": ["The spectrum is that of independent particles, without local fields or spin–orbit coupling. The free electrons' damping isn't calculated, but taken as 0.1 eV. The transitions between bands are smeared by 0.1 eV, and their lifetimes, which would smooth peaks and dips, are left out.", "A reflectance is a flat surface's at normal incidence, and the colour is that of its mirror reflection in daylight. They and ε are means over polarisations. The film is free-standing and has that mean ε, and the sunlight is AM1.5G. The sphere is far smaller than the wavelength, and a value for a range is a mean over photon energy.", "The lowest plasmon is taken as the first energy at which ε₁ rises through zero with an ε₂ under 2, or under 5 if that zero is sharp. The strongest peak of energy loss can lie far higher. Over 8 eV ε₁ often grazes zero, so the plasmon can be many eV wide, and another zero could have counted. Its energy hasn't been tested against measurement."], "structure": {"cell": {"a": 4.971, "b": 7.021, "c": 14.906}, "sites": [["Y", "4g", 0, 0.2468, 0], ["Y", "8l", 0, 0.2515, 0.3319], ["Pd", "2b", 0, 0.5, 0.5], ["Pd", "4i", 0, 0, 0.1663], ["Pd", "4j", 0.5, 0, 0.3333], ["Au", "2c", 0.5, 0.5, 0]], "relaxed_in": "r²SCAN", "starting_structure": "a calculated one from the Alexandria database"}, "values": {"unscreened_plasma_energy_of_free_electrons_eV": 5.86, "least_unscreened_plasma_energy_over_polarisations_eV": 5.63, "polarisation_of_plasmon_and_onset": "none, as they are those of the mean ε", "lowest_plasmon_eV": 11.11, "interband_onset_eV": null, "reflectance_percent": {"450 nm": 32, "550 nm": 47, "633 nm": 59, "650 nm": 58}, "permittivity_at_633_nm": {"ε1": -6.1, "ε2": 9.2}, "interband_ε2": {"0.5 eV": 13, "0.75 eV": 5.7, "1 eV": 4.6, "1.25 eV": 6.4, "1.5 eV": 9.9, "2 eV": 8.0, "3 eV": 5.2, "5 eV": 12}, "plasmonic_quality_−ε1/ε2_at_633_nm": 0.66, "colour_CIELAB": {"L*": 75, "a*": 5, "b*": 19, "C*": 20}, "sunlight_absorbed_by_an_opaque_piece_percent": 39, "daylight_through_a_10_nm_film_percent": 51, "width_of_hyperbolic_range_eV": 0.0, "absorption_of_a_small_sphere_in_water_um2_per_um3": {"400 to 700 nm": 33, "700 to 1350 nm": 8.8}, "mean_interband_ε2_from_800_to_2500_nm": 7.0}, "ground_state": {"method": "r²SCAN", "program": "dft", "energy_above_hull_meV_per_atom": 40, "magnetic_order": "none"}, "notes_on_the_results": {"notes": ["The free electrons' plasma energy is 5.86 eV (6.1 along a, 5.9 along b and 5.6 along c). The mean ε₁ first rises through zero at 2.71 eV, but with an ε₂ of 5.6 that is too damped to count as a plasmon. The lowest zero that is sharp, or has little loss, is the plasmon at 11.11 eV.", "Up to 8 eV, the mean ε₂ of the transitions between bands has local peaks of 10 at 1.7 eV and 12 at 5.0 eV. It is already over 1 at 0.3 eV, the lowest energy that is looked at, so no onset is given. A clear window, in which it stays under 1 just above the plasmon, is looked for only where the plasmon lies under 5 eV.", "At 633 nm, depending on the polarisation, it reflects 60% along a, 58% along b and 58% along c, a contrast of 2 points.", "Between 0.5 and 5 eV, a small sphere of it in water absorbs with its most prominent peak at 2.36 eV, where its cross-section for each volume is 39 μm² per μm³ and ε is −2.1 + 5.8i for the polarisation that absorbs most. The sphere's plasmon needs ε₁ near −3.5 and a small ε₂.", "From 2.67 eV to 2.74 eV, ε₁ is negative for one polarisation and positive for another. But to count as hyperbolic it has to be larger in size than ε₂ in both, and no such range is 0.05 eV wide. Within that stretch it comes nearest at 2.71 eV, where ε is −0.06 + 5.8i along a, 0.20 + 5.5i along b and −0.18 + 5.5i along c."]}, "run_times": {"this_property": ["r²SCAN single point with independent-particle optics (12 atoms, 240 k-points, 120-point k-mesh for the optics, 219 bands, k·p interpolation between the k-points): 3.0 min on 4 vCPUs (AMD EPYC)."]}}